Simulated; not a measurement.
{"material": "amorphous SiO₂/largely crystalline HfO₂ with an oxide layer of 75% Pb and 25% Cs", "family": "dipole layers between amorphous silica and largely crystalline hafnia", "design": {"dopant": "Cs", "codopant": "Pb", "share": 75}, "added_cations_1e14_per_cm2": {"Cs": 1.81, "Pb": 5.44}, "method": "Learned potentials made this structure. NEP89 quenched the two films, and PET-MAD relaxed them, and then, with every mass set to 25 u, melted the middle of the stack at 5000 K, held it at 3200 K for 4.5 ps, cooled it to 1400 K in 9 ps and then to 100 K, and relaxed it. r²SCAN at 500 eV (PAW, Γ point, dipole correction) then relaxed it for up to 12 steps, towards 0.12 eV/Å. Atoms tagged 0 stayed where the potentials put them, and those tagged 2 moved as one body. The undoped stacks' and crystalline oxides' values were calculated beforehand in the DFT code, with the same PAW files. A threshold shift is the vacuum step of a blank, which is the same stack with a layer of HfO₂, less this stack's.", "check_against_measurements": "This method missed its check: for six elements, differences between mean shifts were 0.32 V off, where 0.25 was allowed and predicting no change gives 0.44. That supports a large change's direction, and not its size. The other quantities are unchecked. No measured shift was compared for Cs. No measured shift was compared for Pb.", "limits": "There is no silicon channel, gate metal or fixed charge, and the layer was put at the interface by hand. The potentials have no explicit long-range electrostatics. PET-MAD's energies favour large dipoles more than r²SCAN's do, so it probably exaggerates differences between layers. The slab's free faces can set its gap. The melt's height is fixed by an assumed volume for each oxide, which the added thickness mostly repeats.", "note": "This is one small glass. Its step scatters from glass to glass by 0.6 to 1.2 V, depending on the layer, so only the mean of many is a prediction. A state's shares are as the DFT code divides it among the atoms, and another division would give other shares.", "zero_of_the_shifts": "The blank only adds HfO₂ to HfO₂, which should shift nothing, yet its vacuum step lies 0.26 ± 0.05 V from that of the stack with no layer, for an unknown cause. So the zero of these shifts is unsure by about that much, and those from the blank were mostly more negative than the measured ones.", "threshold_shift_of_all_cells_V": {"mean": -1.32, "standard_error": 0.08, "cells": 127, "mean_from_the_stack_with_no_layer": -1.052}, "r2SCAN": {"vacuum_step_hafnia_less_silica_eV": -0.93, "slab_gap_eV": 3.17, "highest_filled_state_shares": {"O": 0.93, "Si": 0.07, "Hf": 0.0, "Pb": 0.0, "Cs": 0.0}, "lowest_empty_state_shares": {"O": 0.39, "Si": 0.0, "Hf": 0.6, "Pb": 0.01, "Cs": 0.0}, "threshold_shift_V": -0.465, "largest_force_left_eV_per_angstrom": 0.092, "dopants": {"Cs": {"effective_coordination_number": 4.29, "oxygen_bond_angstrom": 3.116, "share_of_its_oxygens_on_Si": 0.78, "share_of_its_oxygens_on_Hf": 0.22}, "Pb": {"effective_coordination_number": 3.82, "oxygen_bond_angstrom": 2.357, "share_of_its_oxygens_on_Si": 0.31, "share_of_its_oxygens_on_Hf": 0.69}}, "Si_O_Si_bridges": 45, "oxygens_on_one_Si": 6, "O_O_bonds": 0}, "structure_from_the_learned_potentials": {"cell_angstrom": [10.5, 10.5, 30.0], "elements": "O O Si O Si O O O O O Si Si O O O O O O O Si O O Si O O O O O Si O O O O Si O Si O Si O O Si O O O Si O O O Si O Si Si Si Si Si O O O O O O O O O Si Si Si Si O Si O Si O O O Hf O O O O O O O Hf Hf O O O O O Hf Hf O O O O O O Hf Hf O O Hf O Hf O O Hf Hf O Hf Hf O O Hf O Hf O O Hf O O O O O O Hf O Hf O O Hf O O O Hf O Hf Hf O O Hf Hf O O Pb Pb Pb Pb Pb O O O Pb Cs O Cs O O", "tags": "111011001000011111000100110010101011101010011011010000000011000001111111212212121112222111212211112111111221122112221222212122221122111211222112111111111111111", "positions_angstrom": [[2.089, 3.566, 12.051], [10.248, 4.678, 9.608], [1.262, 0.703, 9.317], [2.556, 7.418, 8.757], [2.255, 1.965, 11.959], [8.45, 1.874, 10.944], [2.048, 0.667, 7.93], [3.734, 3.728, 5.997], [1.295, 9.645, 9.867], [0.396, 8.59, 7.713], [4.088, 7.032, 8.407], [5.14, 9.681, 6.878], [4.251, 5.845, 7.319], [3.723, 1.608, 12.49], [5.486, 10.33, 12.356], [8.717, 6.059, 11.256], [0.133, 7.351, 9.93], [0.864, 5.764, 11.763], [7.866, 5.01, 7.608], [4.957, 4.532, 6.681], [5.914, 10.472, 8.079], [8.294, 10.43, 9.26], [1.022, 4.642, 8.57], [4.654, 8.32, 7.617], [2.483, 10.45, 14.83], [6.476, 8.911, 10.29], [7.579, 8.41, 7.908], [7.849, 2.363, 8.347], [1.006, 0.219, 14.155], [9.134, 9.117, 5.836], [1.14, 1.284, 12.907], [1.551, 3.405, 7.658], [7.22, 4.257, 9.978], [1.189, 8.236, 9.061], [7.516, 8.657, 12.752], [10.196, 5.97, 10.637], [5.02, 7.812, 12.157], [7.139, 3.821, 8.427], [3.518, 5.73, 11.832], [9.204, 5.132, 5.465], [2.206, 4.957, 11.289], [6.347, 9.361, 5.802], [3.873, 10.435, 6.205], [2.242, 4.891, 9.654], [6.186, 8.962, 11.906], [7.524, 7.031, 5.721], [6.178, 5.566, 11.898], [2.026, 1.567, 10.422], [2.306, 0.413, 6.347], [5.229, 1.486, 10.173], [7.704, 5.474, 6.059], [7.001, 9.549, 8.903], [0.225, 5.644, 5.852], [2.143, 3.384, 6.117], [7.676, 8.526, 6.283], [5.615, 3.677, 7.898], [6.231, 4.824, 5.652], [2.024, 1.841, 5.613], [4.878, 6.604, 9.751], [10.306, 1.403, 9.125], [0.423, 7.21, 5.396], [0.58, 5.734, 7.446], [1.295, 9.807, 5.681], [1.266, 4.502, 5.288], [0.193, 8.676, 6.121], [4.908, 6.419, 11.354], [7.567, 4.899, 11.39], [8.703, 1.472, 9.401], [0.048, 0.793, 15.335], [7.828, 2.246, 12.42], [6.216, 2.27, 12.549], [5.16, 1.316, 11.697], [9.264, 6.894, 22.878], [4.07, 7.485, 17.149], [7.514, 9.647, 24.651], [5.767, 8.358, 24.272], [7.513, 0.317, 20.967], [2.268, 4.375, 22.688], [7.579, 8.189, 20.906], [4.018, 1.964, 24.71], [5.808, 9.708, 15.6], [7.532, 3.012, 20.608], [7.458, 5.503, 21.006], [9.27, 3.116, 24.276], [0.516, 0.531, 23.177], [5.772, 4.366, 22.691], [0.52, 1.965, 24.705], [3.906, 0.367, 17.352], [0.43, 0.292, 21.111], [3.765, 2.917, 20.337], [9.265, 8.359, 24.27], [9.264, 9.353, 20.535], [4.011, 9.649, 24.646], [7.515, 7.207, 24.698], [2.923, 8.017, 19.671], [1.022, 1.864, 17.546], [4.042, 5.511, 20.999], [9.041, 8.145, 18.914], [7.516, 5.776, 23.171], [7.624, 1.576, 19.038], [4.174, 0.029, 20.931], [5.772, 2.529, 18.906], [6.013, 9.428, 20.679], [9.286, 2.844, 18.875], [2.125, 9.472, 20.662], [4.013, 7.209, 24.697], [4.016, 4.404, 24.643], [2.27, 4.337, 20.578], [0.37, 1.557, 19.414], [0.511, 9.65, 24.642], [4.014, 5.778, 23.171], [7.479, 6.878, 19.23], [8.983, 5.499, 18.914], [7.52, 1.962, 24.712], [4.016, 0.531, 23.184], [0.518, 4.405, 24.639], [4.015, 6.512, 18.934], [5.77, 9.617, 22.693], [2.266, 6.897, 22.874], [5.77, 3.113, 24.278], [2.269, 1.645, 22.889], [6.972, 7.674, 17.348], [5.766, 6.891, 22.881], [0.496, 8.327, 20.619], [2.263, 9.621, 22.688], [9.268, 4.37, 22.688], [2.269, 3.116, 24.274], [5.769, 1.642, 22.896], [4.23, 1.222, 19.191], [6.002, 10.449, 18.862], [9.266, 1.645, 22.892], [7.517, 0.528, 23.184], [0.502, 5.542, 20.964], [9.313, 0.283, 19.087], [0.636, 3.088, 20.618], [2.265, 8.361, 24.267], [2.22, 0.519, 19.352], [5.76, 4.076, 20.439], [0.515, 5.78, 23.166], [7.52, 4.403, 24.646], [9.26, 9.62, 22.691], [9.214, 4.269, 20.474], [5.452, 8.898, 17.374], [0.516, 7.209, 24.693], [8.475, 1.188, 13.439], [9.799, 2.761, 16.407], [9.356, 9.773, 12.016], [4.56, 0.997, 15.17], [8.232, 10.28, 15.466], [1.683, 10.23, 17.041], [2.52, 5.169, 18.791], [5.795, 5.383, 18.924], [0.354, 9.33, 13.633], [0.428, 6.862, 18.831], [2.438, 7.303, 14.513], [8.156, 3.876, 12.519], [7.104, 6.44, 14.79], [5.514, 7.938, 19.449], [7.955, 1.469, 16.958]]}, "structure_after_r2SCAN": {"cell_angstrom": [10.5, 10.5, 30.0], "elements": "O O Si O Si O O O O O Si Si O O O O O O O Si O O Si O O O O O Si O O O O Si O Si O Si O O Si O O O Si O O O Si O Si Si Si Si Si O O O O O O O O O Si Si Si Si O Si O Si O O O Hf O O O O O O O Hf Hf O O O O O Hf Hf O O O O O O Hf Hf O O Hf O Hf O O Hf Hf O Hf Hf O O Hf O Hf O O Hf O O O O O O Hf O Hf O O Hf O O O Hf O Hf Hf O O Hf Hf O O Pb Pb Pb Pb Pb O O O Pb Cs O Cs O O", "tags": "111011001000011111000100110010101011101010011011010000000011000001111111212212121112222111212211112111111221122112221222212122221122111211222112111111111111111", "positions_angstrom": [[2.258, 3.604, 12.026], [10.242, 4.66, 9.598], [1.267, 0.706, 9.321], [2.556, 7.418, 8.757], [2.35, 2.001, 11.914], [8.485, 1.886, 10.96], [2.048, 0.667, 7.93], [3.734, 3.728, 5.997], [1.307, 9.648, 9.867], [0.396, 8.59, 7.713], [4.088, 7.032, 8.407], [5.14, 9.681, 6.878], [4.251, 5.845, 7.319], [3.803, 1.576, 12.423], [5.594, 10.349, 12.329], [8.707, 6.092, 11.219], [0.156, 7.332, 9.927], [0.836, 5.718, 11.765], [7.866, 5.01, 7.608], [4.957, 4.532, 6.681], [5.914, 10.472, 8.079], [8.288, 10.434, 9.274], [1.022, 4.642, 8.57], [4.654, 8.32, 7.617], [2.611, 10.762, 14.881], [6.493, 8.881, 10.272], [7.579, 8.41, 7.908], [7.849, 2.363, 8.347], [1.11, 0.442, 14.223], [9.134, 9.117, 5.836], [1.216, 1.381, 12.88], [1.551, 3.405, 7.658], [7.224, 4.276, 9.969], [1.189, 8.236, 9.061], [7.628, 8.694, 12.714], [10.192, 5.956, 10.623], [5.104, 7.847, 12.17], [7.139, 3.821, 8.427], [3.494, 5.868, 11.816], [9.204, 5.132, 5.465], [2.228, 5.007, 11.284], [6.347, 9.361, 5.802], [3.873, 10.435, 6.205], [2.238, 4.918, 9.649], [6.283, 8.979, 11.891], [7.524, 7.031, 5.721], [6.168, 5.567, 11.896], [2.062, 1.588, 10.392], [2.306, 0.413, 6.347], [5.438, 1.548, 10.177], [7.704, 5.474, 6.059], [7.001, 9.549, 8.903], [0.225, 5.644, 5.852], [2.143, 3.384, 6.117], [7.676, 8.526, 6.283], [5.615, 3.677, 7.898], [6.231, 4.824, 5.652], [2.024, 1.841, 5.613], [4.896, 6.628, 9.746], [10.307, 1.397, 9.136], [0.423, 7.21, 5.396], [0.58, 5.734, 7.446], [1.295, 9.807, 5.681], [1.266, 4.502, 5.288], [0.193, 8.676, 6.121], [4.93, 6.466, 11.352], [7.564, 4.931, 11.374], [8.698, 1.474, 9.412], [0.179, 1.109, 15.373], [7.89, 2.299, 12.434], [6.282, 2.28, 12.612], [5.273, 1.336, 11.685], [9.504, 7.31, 22.92], [4.296, 7.912, 17.211], [7.754, 10.062, 24.694], [6.007, 8.774, 24.314], [7.738, 0.739, 21.0], [2.508, 4.79, 22.73], [7.811, 8.612, 20.962], [4.258, 2.38, 24.753], [5.961, 10.116, 15.615], [7.773, 3.432, 20.65], [7.689, 5.923, 21.046], [9.51, 3.531, 24.318], [0.756, 0.946, 23.22], [6.012, 4.782, 22.734], [0.76, 2.38, 24.747], [4.103, 0.814, 17.379], [0.657, 0.723, 21.149], [3.992, 3.33, 20.381], [9.505, 8.774, 24.312], [9.497, 9.768, 20.578], [4.251, 10.064, 24.688], [7.755, 7.622, 24.741], [3.195, 8.446, 19.772], [1.227, 2.224, 17.552], [4.29, 5.932, 21.046], [9.276, 8.552, 18.967], [7.756, 6.191, 23.214], [7.848, 1.99, 19.091], [4.416, 0.461, 20.975], [6.005, 2.95, 18.967], [6.247, 9.851, 20.722], [9.515, 3.25, 18.909], [2.364, 9.907, 20.713], [4.253, 7.624, 24.74], [4.256, 4.819, 24.686], [2.521, 4.747, 20.627], [0.596, 1.963, 19.442], [0.752, 10.065, 24.685], [4.254, 6.193, 23.214], [7.71, 7.301, 19.284], [9.208, 5.908, 18.958], [7.76, 2.378, 24.755], [4.256, 0.946, 23.226], [0.758, 4.821, 24.682], [4.258, 6.937, 18.993], [6.01, 10.032, 22.736], [2.507, 7.312, 22.916], [6.01, 3.528, 24.321], [2.509, 2.06, 22.932], [7.21, 8.094, 17.359], [6.006, 7.306, 22.924], [0.74, 8.759, 20.648], [2.503, 10.036, 22.73], [9.508, 4.785, 22.731], [2.509, 3.532, 24.316], [6.009, 2.057, 22.939], [4.459, 1.644, 19.227], [6.224, 10.861, 18.889], [9.507, 2.061, 22.934], [7.758, 0.943, 23.227], [0.74, 5.969, 20.999], [9.541, 0.694, 19.124], [0.885, 3.514, 20.615], [2.505, 8.776, 24.31], [2.456, 0.952, 19.401], [6.001, 4.499, 20.485], [0.755, 6.195, 23.208], [7.76, 4.818, 24.689], [9.5, 10.036, 22.734], [9.455, 4.68, 20.504], [5.696, 9.3, 17.409], [0.756, 7.625, 24.736], [8.587, 1.284, 13.463], [10.011, 3.101, 16.425], [9.474, 9.892, 12.114], [4.693, 1.358, 15.162], [8.429, 10.592, 15.591], [1.915, 10.588, 17.114], [2.773, 5.583, 18.846], [6.026, 5.795, 18.967], [0.451, 9.522, 13.804], [0.678, 7.256, 18.895], [2.924, 7.768, 14.41], [8.191, 3.927, 12.497], [7.527, 6.639, 14.848], [5.763, 8.354, 19.488], [8.165, 1.854, 16.995]]}, "run_times": ["melt and quench of 2 cells with the learned potential PET-MAD, 64 runs (159 atoms): 3,173 to 6,071 s each on 4 vCPUs (AMD EPYC).", "r²SCAN relaxation, 127 runs (159 atoms): 117 to 1,198 s each on 16 vCPUs (AMD EPYC, Intel Xeon).", "HSE06 single point, 4 runs (159 atoms): 474 to 796 s each on 16 vCPUs (AMD EPYC, Intel Xeon)."]}